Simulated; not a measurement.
{"material": "A free film of rutile (P4₂/mnm) TiO2 with (110) faces, 4 layers of cations thick, in a 2×1 cell, at its crystal's own lattice, with 2 × (HF taken up) on each face of the cell", "series": ["A free film of rutile (P4₂/mnm) TiO2 with (110) faces, 4 layers of cations thick, in a 2×1 cell, at its crystal's own lattice, with both faces ended alike. What changes is the ending.", "A free film of a compound in the phase rutile (P4₂/mnm) with (110) faces, 4 layers of cations thick, in a 2×1 cell, at its crystal's own lattice, with 2 × (HF taken up) on each face of the cell. What changes is the compound.", "A free film of rutile (P4₂/mnm) TiO2 with (110) faces, 4 layers of cations thick, in a 2×1 cell, at its crystal's own lattice, with n × (HF taken up) on each face of the cell. What changes is the number n."], "method": "Plane-wave PAW DFT in VASP 6.6.1, with static nuclei and a 600 eV cutoff, on a neutral periodic film of Ti16O32F4H4 with 14 Å of vacuum and a dipole correction. It was cut from the crystal's r²SCAN+rVV10 structure (indexed on a cell of 4.584, 4.584 and 2.951 Å at 90.0°, 90.0° and 90.0°), with a face of 5.901 × 6.483 Å at 90.0°. Energies are on a 2×1 k-mesh that is shifted off Γ. Levels are on a 2×2 one with Γ, which can miss a band's edge, and so are HSE06's energies, as differences from r²SCAN+rVV10's. One-shot HSE06 is HSE06's energy and levels on r²SCAN+rVV10's orbitals, without self-consistency. There is no vibrational energy, substrate or electrode. The learned potential PET-MAD, with an electrostatic term of ours, relaxed 483 arrangements of a face on 1 cut of the crystal, with the inside held, and then 48 whole films. It also relaxed 3 starts made from the forms that like films take at another thickness or strain, in a smaller cell or in a like compound. With steps from PET-MAD, r²SCAN+rVV10 relaxed 4 structures, and this is the lowest that keeps the phase. The others ended +0.03, +0.07 and +0.13 eV from it. No larger cell was searched, and no other phase unless this film or a like one fell into it. Its cations were cut only as they can be in the face's smallest cell. Every atom was free, with no symmetry. The other functionals' values are single points on that structure and on its crystal's. By our own marks, a film keeps its phase if at most a twentieth of its middle layers' bonds break, as few are new, and as vectors they lie within 0.35 Å of the crystal's on average. A bond that moves by over 1.2 Å counts as broken.", "known_errors": ["We have no measured energy for this sort of ending.", "The crystals' ionisation energies in HSE06, one-shot or self-consistent, against 9 from photoemission on oxides and GaN: 7% off on average (our mark is 10%), and 3 are too large in size; the changes between them are 71% off (mark 50%), and 24 of 27 go the right way. This missed our marks.", "A search with twice the effort, from another seed, found a lower form, by over 0.02 J/m², in 3 of 34 films with an ending or moved ions that keep their phase. The largest gain was 0.09 J/m², or 8% of their mean surface energy.", "The records give the forms so found, but a film with no such start may have missed as much.", "With hydrogen on the faces, the levels depend on which of several nearly tied arrangements is lowest. In 33 of our first 94 watered films with several forms, those within 0.1 eV of each other differed by over 0.5 eV in the vacuum's step, and by up to 1.9 eV, or 30% of an ionisation energy.", "In PBEsol, Quantum ESPRESSO's energies for each area differ from VASP's by 1.1% on average, in 82 of our bare films.", "On average over the 83 of our bare TiO2 films that had both, one-shot HSE06 differs from self-consistent HSE06 by 1.2% in the energy for each area, -0.04 eV (-0.4%) in the ionisation energy and +0.40 eV (+10.1%) in the gap.", "All these functionals put the anatase, brookite and α-PbO₂-type crystals under rutile, but calorimetry has the first two 27 and 7 meV per cation over it (Ranade et al., 2002), so comparisons of TiO2's phases are biased against rutile."], "thickness_at_the_crystal's_density_nm": 1.3, "r²SCAN+rVV10_phase": "Of the 60 bonds that its middle has as cut, it has broken 0, and it has made 0 new. As vectors they lie 0.09 Å from the crystal's. The coordination there is 5.8. So it keeps its phase.", "energies": {"about": "The film's energy over that of its crystal and the gases, for the area of its two faces, so it's their mean. The cell takes up 4 HF, as free molecules at 0 K.", "surface_energy_J_per_m2": {"r²SCAN+rVV10": -0.349, "r²SCAN": -0.476, "PBEsol": -0.459, "LDA": -0.502, "one-shot HSE06": -0.448}, "the_compound's_usual_phase": "rutile (P4₂/mnm)", "the_film's_energy_over_that_phase's_crystal_and_the_gases_meV_per_cation": {"r²SCAN+rVV10": -104.2, "r²SCAN": -141.9, "PBEsol": -136.9, "LDA": -149.9, "one-shot HSE06": -133.8}, "coverage": "5.23 × (HF taken up) per nm²", "energy_of_the_change_from_the_bare_film_eV": {"for": "each (HF taken up)", "r²SCAN+rVV10": -1.412, "r²SCAN": -1.281, "PBEsol": -1.173, "LDA": -1.52, "one-shot HSE06": -1.088, "methods_agree_on_the_sign": "yes"}}, "r²SCAN+rVV10_stress": {"about": "The film's stress beyond its crystal's, as the mean of its two faces. It's positive where a face would shrink, and x is along the cell's first axis.", "surface_stress_N_per_m": {"xx": 0.14, "yy": 0.85, "xy": 0.0}}, "levels_eV": {"the_top's_vacuum_over_the_bottom's": {"r²SCAN+rVV10": 0.0, "r²SCAN": 0.0, "PBEsol": 0.0, "LDA": 0.0}, "about_the_edges": "Against the vacuum beside each face. The film's own edges are its last filled and first empty levels, wherever in the film they lie. The crystal's edges are those of the bulk, placed by the mean potential at the middle layers' cations, so they leave out surface states and confinement.", "the_film's_own_edges": {"r²SCAN+rVV10": {"top": {"ionisation_energy": 7.37, "electron_affinity": 4.98}, "bottom": {"ionisation_energy": 7.37, "electron_affinity": 4.98}, "gap": 2.39}, "one-shot HSE06": {"top": {"ionisation_energy": 8.06, "electron_affinity": 4.07}, "bottom": {"ionisation_energy": 8.06, "electron_affinity": 4.07}, "gap": 3.99}}, "the_crystal's_edges": {"r²SCAN+rVV10": {"top": {"ionisation_energy": 7.19, "electron_affinity": 4.99}, "bottom": {"ionisation_energy": 7.19, "electron_affinity": 5.0}, "gap": 2.2}, "one-shot HSE06": {"top": {"ionisation_energy": 7.87, "electron_affinity": 4.06}, "bottom": {"ionisation_energy": 7.87, "electron_affinity": 4.06}, "gap": 3.81}}, "change_in_the_crystal's_ionisation_energy_from_the_bare_film_as_the_faces'_mean": {"r²SCAN+rVV10": -0.28, "one-shot HSE06": -0.28, "methods_agree_on_the_sign": "yes"}}, "r²SCAN+rVV10_structure": {"about": "Coordinations are Hoppe's effective ones, with their weighted bond lengths. An anion's charge is Bader's, with its hydrogens'. A face's anions are those down to 1.2 Å under its outer layer of cations.", "space_group_within_0.05_A": "P2", "its_cut_leaves_two_like_faces": true, "the_crystal": {"coordination": 6.0, "bond_A": 1.954, "bader_charge_e": 2.37, "anions": ["8 O on 3 cations at 1.95 Å, -1.19 e"]}, "layers_of_cations_from_the_top": {"coordination": [5.7, 5.8, 5.8, 5.7], "bond_A": [1.936, 1.949, 1.949, 1.936], "bader_charge_e": [2.36, 2.36, 2.36, 2.36]}, "spacings_between_them_A": [3.257, 3.268, 3.258], "their_changes_from_the_crystal's_percent": [0.5, 0.8, 0.5], "each_face's_anions_and_any_foreign_ones_inside": {"top": ["1 F on 1 cation at 1.83 Å, -0.67 e", "1 F on 2 cations at 1.99 Å, -0.72 e", "1 O on 2 cations at 1.83 Å, -1.03 e", "4 O on 3 cations at 1.96 Å, -1.19 e", "1 OH2 on 1 cation at 2.18 Å, +0.07 e"], "bottom": ["1 F on 1 cation at 1.83 Å, -0.67 e", "1 F on 2 cations at 1.99 Å, -0.72 e", "1 O on 2 cations at 1.83 Å, -1.03 e", "4 O on 3 cations at 1.96 Å, -1.19 e", "1 OH2 on 1 cation at 2.18 Å, +0.07 e"]}, "cell_A": [[5.901, 0.0, 0.0], [0.0, 6.483, 0.0], [0.0, 0.0, 28.4]], "fractional_positions": {"H": "0.9684 0.3340 0.7531; 0.1824 0.4749 0.7525; 0.1824 0.0258 0.2475; 0.9683 0.1665 0.2469", "O": "0.0221 0.4689 0.7437; 0.0022 0.0054 0.7148; 0.7513 0.6910 0.6747; 0.2484 0.6914 0.6739; 0.7509 0.3014 0.6732; 0.2533 0.2992 0.6700; 0.5027 0.9929 0.6273; 0.9984 0.9926 0.6273; 0.9997 0.5001 0.6024; 0.5020 0.5012 0.6023; 0.2500 0.1940 0.5582; 0.7516 0.1940 0.5578; 0.2498 0.8028 0.5570; 0.7520 0.8028 0.5565; 0.5000 0.4971 0.5130; 0.0017 0.4973 0.5128; 0.0018 0.0030 0.4873; 0.5002 0.0031 0.4870; 0.7520 0.6974 0.4435; 0.2498 0.6975 0.4430; 0.7518 0.3063 0.4422; 0.2503 0.3063 0.4419; 0.5022 0.9990 0.3977; 0.9999 0.0002 0.3976; 0.9986 0.5078 0.3728; 0.5029 0.5075 0.3727; 0.2536 0.2012 0.3300; 0.7511 0.1990 0.3268; 0.2488 0.8090 0.3261; 0.7518 0.8094 0.3253; 0.0023 0.4950 0.2853; 0.0222 0.0317 0.2563", "F": "0.4806 0.4846 0.7397; 0.4995 0.9989 0.7164; 0.4998 0.5015 0.2836; 0.4809 0.0158 0.2603", "Ti": "0.5026 0.4934 0.6755; 0.7655 0.9953 0.6737; 0.2357 0.9984 0.6724; 0.0022 0.5000 0.6674; 0.5010 0.9973 0.5624; 0.2589 0.4973 0.5568; 0.7423 0.4976 0.5568; 0.0008 0.9978 0.5542; 0.0009 0.5023 0.4459; 0.7431 0.0026 0.4435; 0.2596 0.0027 0.4430; 0.5012 0.5029 0.4377; 0.0025 0.0006 0.3326; 0.2359 0.5022 0.3276; 0.7657 0.5051 0.3264; 0.5029 0.0069 0.3245"}}, "run_times": ["a crystal's r²SCAN+rVV10 relaxation in VASP, with steps from PET-MAD (6 atoms): 218 s on 8 vCPUs (AMD EPYC).", "a search of the faces with the learned potential PET-MAD, 5 runs (24 to 56 atoms): 127 to 359 s each on 16 vCPUs (AMD EPYC, Intel Xeon).", "a film's r²SCAN+rVV10 relaxation in VASP, with steps from PET-MAD (24 atoms): 396 s on 8 vCPUs (Intel Xeon).", "a film's r²SCAN+rVV10 relaxation in VASP, with steps from PET-MAD, 5 runs (56 atoms): 635 to 2,169 s each on 16 vCPUs (AMD EPYC, Intel Xeon).", "relaxations with the learned potential PET-MAD, 2 runs (56 atoms): 41 to 63 s each on 8 vCPUs (AMD EPYC).", "a film's single points in VASP, in r²SCAN+rVV10, r²SCAN, PBEsol and the LDA, with Bader's charges by critic2 (56 atoms): 1,167 s on 16 vCPUs (AMD EPYC).", "a film's one-shot HSE06 single point in VASP, after one in r²SCAN+rVV10, 2 runs (24 to 56 atoms): 349 to 1,210 s each on 16 vCPUs (AMD EPYC).", "a crystal's single points in VASP, in r²SCAN+rVV10, r²SCAN, PBEsol and the LDA, with Bader's charges by critic2, 3 runs (6 to 12 atoms): 115 to 170 s each on 8 vCPUs (AMD EPYC).", "a crystal's one-shot HSE06 single point in VASP, after one in r²SCAN+rVV10, 3 runs (6 to 12 atoms): 105 to 351 s each on 8 vCPUs (AMD EPYC).", "a film's single points in VASP, in r²SCAN+rVV10, r²SCAN, PBEsol and the LDA, with Bader's charges by critic2 (24 atoms): 628 s on 8 vCPUs (AMD EPYC).", "a film's HSE06 single point in VASP, after one in r²SCAN+rVV10 (24 atoms): 3,894 s on 16 vCPUs (AMD EPYC).", "a crystal's HSE06 single point in VASP, after one in r²SCAN+rVV10 (6 atoms): 1,236 s on 16 vCPUs (AMD EPYC).", "a molecule's r²SCAN+rVV10 relaxation in VASP, and its single points in the other functionals (2 atoms): 496 s on 16 vCPUs (AMD EPYC)."]}